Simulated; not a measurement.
{"formula": "KH4F5", "space_group": "I4_1/a", "property": "band gap", "method": {"name": "HSE06, without phonons or spin–orbit coupling, but for the values that name the coupling", "program": "dft"}, "notes": ["HSE06's band edges were sought on its k-mesh, at points where the ground state's bands lie at or near their edges, and where its own levels pointed to a narrower gap. So a place that symmetry doesn't fix is usually taken from those bands, and is only rough.", "Coordinates of k are in the reciprocal axes of the conventional cell."], "caution": "The crystal's structure or ground state is in some doubt; see the notes after the results.", "values": {"band_gap_eV": 9.95, "gap_type": "indirect, but nearly direct", "valence_top_at": "near k = (0.33, 0.33, 0)", "conduction_bottom_at": "Γ", "least_direct_gap_eV": 9.97, "least_direct_gap_at": "Γ", "band_gap_with_spin_orbit_eV": 9.95}, "structure": {"origin_choice": 2, "cell": {"a": 6.215, "c": 12.791}, "sites": [["K", "4a", 0, 0.25, 0.125], ["H", "16f", 0.1218, 0.0961, 0.6885], ["F", "4b", 0, 0.25, 0.625], ["F", "16f", 0.2045, 0.4927, 0.2714]], "relaxed_in": "r²SCAN", "starting_structure": "a measured one from the Crystallography Open Database"}, "ground_state": {"method": "r²SCAN", "program": "dft", "energy_above_hull_meV_per_atom": 0, "band_gap_eV": 8.49, "magnetic_order": "none"}, "notes_on_the_results": {"notes": ["Spin–orbit coupling doesn't change the gap in r²SCAN on this structure, and so is taken not to change HSE06's.", "The remaining notes are on the crystal's structure and ground state.", "Its volume ends 8% smaller than in the measured structure from which it began, which is beyond the usual error."], "on_the_method": {"known_error": "In our tests on 19 halides to which it gave over 6 eV, HSE06 was 2 eV narrower than the measured gap on average."}}, "run_times": {"this_property": ["HSE06 single point with band energies (20 atoms, 3×3×3 k-mesh, bands at 4 k-points): 13 s on 16 vCPUs (AMD EPYC).", "r²SCAN+SOC single point with band energies (20 atoms, 36 k-points, with a search for the band edges over many further k-points): 9 s on 16 vCPUs (AMD EPYC).", "Together these used 5.9 vCPU-minutes.", "Of these, the runs added for a study of the band edges with spin–orbit coupling (methods run: r²SCAN+SOC) used 2.4 vCPU-minutes.", "A calculation may also rest on runs that weren't added for it."]}}